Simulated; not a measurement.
{"material": "amorphous Zn₀.₆Ta₀.₄O₁.₆ on GaN", "family": "amorphous insulators on GaN and silicon carbide", "design": {"channel": "GaN", "host": "Zn", "guest": "Ta", "share": 0.4, "nitrogen": 0}, "what": "one periodic stack of amorphous Zn₀.₆Ta₀.₄O₁.₆ and GaN(0001), with two interfaces", "formula": "Ga120Ta18Zn27H18N120O81", "method": "Quenched from the melt with the learned potential PET-MAD, and partly relaxed in r²SCAN with the channel's inner planes held. The barriers use this stack's line-up, HSE06 edges for the channel, and dielectric-dependent PBE0 edges for the vibrating glass. The channel is two mirrored halves, whose backs are capped with hydrogen and face each other across a gap.", "check_against_measurements": {"summary": "Barriers for holes were compared with 18 photoemission values from three groups, mostly of simple oxides on GaN. A change of insulator within one group's values was 0.63 eV off, against 1.03 eV for predicting no change, but among the metal oxides alone it was hardly better than predicting no change. Barriers for electrons failed the same check (1.6 eV off, no better than no change), and oxynitrides, the interface's own dipole and the other properties are unchecked.", "properties": {"barrier for holes": {"bar": "missed, with an error in a change of 0.63 eV, where 0.5 was allowed and predicting no change gives 1.03", "least_change_taken_as_resolved": "0.65 eV"}}, "failed": {"barrier for electrons": "an error in a change of 1.63 eV, against a bar of 0.50 and 1.60 for predicting no change"}}, "known_limit": "Against 12 measured cases on GaN and SiC, ten of this method's conduction edges were within about 0.8 eV, as often high as low. MgO's was about 3 eV too low, and that of an oxide of Al and Ti 1.5 eV too high. So a change in the barrier for electrons between insulators was no better than predicting none.", "caveats": ["By our own rule, a cell is partly crystallised if its cations' strongest Bragg peak is over half a perfect crystal's. Glassy ones have 0.15 to 0.4 of it, and some lie between.", "The hybrid's gaps of these glasses can miss those of real films by about 2 eV either way. Silica's is 9.9 eV against a measured 8.9 (Afanas'ev and Stesmans, 2000), and MgO's barriers on GaN are 2.3 eV for holes and 0.1 for electrons, against a measured 1.2 and 2.8 (Supardan and colleagues, 2019)."], "against_photoemission": "This very pair wasn't compared. In the check's ZnO on GaN, the barrier for holes is 0.71 eV below one group's measured value. This design may miss by another amount.", "quench_ps": 14.7, "partly_crystallised": false, "strongest_bragg_peak_of_the_cations": 0.216, "barriers_ev": {"electrons": 1.054, "holes": 1.023}, "r2scan_gap_at_one_k_point_ev": 1.93, "largest_force_left_ev_angstrom": 0.077, "structure_from_learned_potential": {"lattice_angstrom": [[9.567, 5.524, 0.0], [-9.567, 5.524, 0.0], [0.0, 0.0, 46.553]], "sites_fractional": [["Ga", 0.0017, 0.5023, 0.6009], ["Ga", 0.1659, 0.8328, 0.6016], ["Ga", 0.0009, 0.0005, 0.6009], ["Ga", 0.1677, 0.3348, 0.6005], ["Ga", 0.3364, 0.6673, 0.6033], ["Ga", 0.3353, 0.1684, 0.6013], ["Ga", 0.5009, 0.4949, 0.6039], ["Ga", 0.664, 0.8315, 0.6019], ["Ga", 0.4995, 0.9972, 0.6015], ["Ga", 0.6687, 0.3322, 0.6019], ["Ga", 0.8306, 0.6655, 0.6016], ["Ga", 0.836, 0.1675, 0.6011], ["N", 0.1701, 0.6674, 0.5887], ["N", 0.3341, 0.0006, 0.5887], ["N", 0.1685, 0.1676, 0.588], ["N", 0.3377, 0.5008, 0.5895], ["N", 0.4985, 0.8312, 0.5877], ["N", 0.5034, 0.3322, 0.5885], ["N", 0.6626, 0.6635, 0.5888], ["N", 0.8326, 0.9986, 0.5888], ["N", 0.6674, 0.1657, 0.589], ["N", 0.8326, 0.4978, 0.5884], ["N", 0.9979, 0.8332, 0.5881], ["N", 0.0009, 0.3353, 0.5875], ["Ga", 0.1677, 0.6669, 0.5468], ["Ga", 0.3334, 1.0, 0.5468], ["Ga", 0.167, 0.1668, 0.5463], ["Ga", 0.3348, 0.5009, 0.5472], ["Ga", 0.4995, 0.8326, 0.5465], ["Ga", 0.5007, 0.3337, 0.5467], ["Ga", 0.6657, 0.6659, 0.5471], ["Ga", 0.8329, 0.9994, 0.5467], ["Ga", 0.6666, 0.1666, 0.5468], ["Ga", 0.8331, 0.4996, 0.5466], ["Ga", 0.9996, 0.8332, 0.5465], ["Ga", 0.0001, 0.3338, 0.5462], ["N", 0.0, 0.5, 0.5332], ["N", 0.1667, 0.8333, 0.5332], ["N", 0.0, 0.0, 0.5332], ["N", 0.1667, 0.3333, 0.5332], ["N", 0.3333, 0.6667, 0.5332], ["N", 0.3333, 0.1667, 0.5332], ["N", 0.5, 0.5, 0.5332], ["N", 0.6667, 0.8333, 0.5332], ["N", 0.5, 0.0, 0.5332], ["N", 0.6667, 0.3333, 0.5332], ["N", 0.8333, 0.6667, 0.5332], ["N", 0.8333, 0.1667, 0.5332], ["Ga", 0.0, 0.5, 0.4911], ["Ga", 0.1667, 0.8333, 0.4911], ["Ga", 0.0, 0.0, 0.4911], ["Ga", 0.1667, 0.3333, 0.4911], ["Ga", 0.3333, 0.6667, 0.4911], ["Ga", 0.3333, 0.1667, 0.4911], ["Ga", 0.5, 0.5, 0.4911], ["Ga", 0.6667, 0.8333, 0.4911], ["Ga", 0.5, 0.0, 0.4911], ["Ga", 0.6667, 0.3333, 0.4911], ["Ga", 0.8333, 0.6667, 0.4911], ["Ga", 0.8333, 0.1667, 0.4911], ["N", 0.1667, 0.6667, 0.4774], ["N", 0.3333, 1.0, 0.4774], ["N", 0.1667, 0.1667, 0.4774], ["N", 0.3333, 0.5, 0.4774], ["N", 0.5, 0.8333, 0.4774], ["N", 0.5, 0.3333, 0.4774], ["N", 0.6667, 0.6667, 0.4774], ["N", 0.8333, 1.0, 0.4774], ["N", 0.6667, 0.1667, 0.4774], ["N", 0.8333, 0.5, 0.4774], ["N", 0.0, 0.8333, 0.4774], ["N", 1.0, 0.3333, 0.4774], ["Ga", 0.1667, 0.6667, 0.4353], ["Ga", 0.3333, 1.0, 0.4353], ["Ga", 0.1667, 0.1667, 0.4353], ["Ga", 0.3333, 0.5, 0.4353], ["Ga", 0.5, 0.8333, 0.4353], ["Ga", 0.5, 0.3333, 0.4353], ["Ga", 0.6667, 0.6667, 0.4353], ["Ga", 0.8333, 1.0, 0.4353], ["Ga", 0.6667, 0.1667, 0.4353], ["Ga", 0.8333, 0.5, 0.4353], ["Ga", 0.0, 0.8333, 0.4353], ["Ga", 1.0, 0.3333, 0.4353], ["N", 0.0, 0.5, 0.4216], ["N", 0.1667, 0.8333, 0.4216], ["N", 0.0, 0.0, 0.4216], ["N", 0.1667, 0.3333, 0.4216], ["N", 0.3333, 0.6667, 0.4216], ["N", 0.3333, 0.1667, 0.4216], ["N", 0.5, 0.5, 0.4216], ["N", 0.6667, 0.8333, 0.4216], ["N", 0.5, 0.0, 0.4216], ["N", 0.6667, 0.3333, 0.4216], ["N", 0.8333, 0.6667, 0.4216], ["N", 0.8333, 0.1667, 0.4216], ["Ga", 0.0, 0.5, 0.3795], ["Ga", 0.1667, 0.8333, 0.3795], ["Ga", 0.0, 0.0, 0.3795], ["Ga", 0.1667, 0.3333, 0.3795], ["Ga", 0.3333, 0.6667, 0.3795], ["Ga", 0.3333, 0.1667, 0.3795], ["Ga", 0.5, 0.5, 0.3795], ["Ga", 0.6667, 0.8333, 0.3795], ["Ga", 0.5, 0.0, 0.3795], ["Ga", 0.6667, 0.3333, 0.3795], ["Ga", 0.8333, 0.6667, 0.3795], ["Ga", 0.8333, 0.1667, 0.3795], ["N", 0.1667, 0.6667, 0.3658], ["N", 0.3333, 1.0, 0.3658], ["N", 0.1667, 0.1667, 0.3658], ["N", 0.3333, 0.5, 0.3658], ["N", 0.5, 0.8333, 0.3658], ["N", 0.5, 0.3333, 0.3658], ["N", 0.6667, 0.6667, 0.3658], ["N", 0.8333, 1.0, 0.3658], ["N", 0.6667, 0.1667, 0.3658], ["N", 0.8333, 0.5, 0.3658], ["N", 0.0, 0.8333, 0.3658], ["N", 1.0, 0.3333, 0.3658], ["H", 0.3333, 1.0, 0.3439], ["H", 0.1667, 0.1667, 0.3439], ["H", 0.3333, 0.5, 0.3439], ["H", 0.5, 0.8333, 0.3439], ["H", 0.6667, 0.6667, 0.3439], ["H", 0.6667, 0.1667, 0.3439], ["H", 0.8333, 0.5, 0.3439], ["H", 0.0, 0.8333, 0.3439], ["H", 1.0, 0.3333, 0.3439], ["Ga", 0.0021, 0.4997, 0.0009], ["Ga", 0.1666, 0.8334, 0.0016], ["Ga", 0.9988, 0.9986, 0.9978], ["Ga", 0.1666, 0.3343, 1.0], ["Ga", 0.3349, 0.6704, 0.9992], ["Ga", 0.3328, 0.1648, 0.9989], ["Ga", 0.4975, 0.4984, 0.0024], ["Ga", 0.6705, 0.8347, 0.9988], ["Ga", 0.5016, 0.999, 0.999], ["Ga", 0.6642, 0.3309, 0.999], ["Ga", 0.8305, 0.6634, 0.0018], ["Ga", 0.8354, 0.1678, 0.9987], ["N", 0.1677, 0.6666, 0.0143], ["N", 0.3361, 0.0005, 0.0137], ["N", 0.1643, 0.1646, 0.0126], ["N", 0.3311, 0.5014, 0.0138], ["N", 0.5038, 0.8339, 0.0133], ["N", 0.4985, 0.3317, 0.014], ["N", 0.6654, 0.6673, 0.0144], ["N", 0.8355, 0.0014, 0.0126], ["N", 0.6683, 0.1654, 0.0131], ["N", 0.8328, 0.4972, 0.0135], ["N", 0.9977, 0.8337, 0.0136], ["N", 0.9995, 0.3309, 0.0141], ["Ga", 0.1672, 0.6665, 0.0559], ["Ga", 0.3346, 0.0007, 0.0555], ["Ga", 0.1662, 0.166, 0.055], ["Ga", 0.3326, 0.5004, 0.0557], ["Ga", 0.5008, 0.8336, 0.0552], ["Ga", 0.4999, 0.3325, 0.0557], ["Ga", 0.6665, 0.6675, 0.056], ["Ga", 0.8339, 0.0004, 0.055], ["Ga", 0.6671, 0.1663, 0.0551], ["Ga", 0.833, 0.499, 0.0556], ["Ga", 0.9998, 0.8342, 0.0556], ["Ga", 0.9997, 0.3323, 0.0557], ["N", 0.0, 0.5, 0.0695], ["N", 0.1667, 0.8333, 0.0695], ["N", 0.0, 0.0, 0.0695], ["N", 0.1667, 0.3333, 0.0695], ["N", 0.3333, 0.6667, 0.0695], ["N", 0.3333, 0.1667, 0.0695], ["N", 0.5, 0.5, 0.0695], ["N", 0.6667, 0.8333, 0.0695], ["N", 0.5, 0.0, 0.0695], ["N", 0.6667, 0.3333, 0.0695], ["N", 0.8333, 0.6667, 0.0695], ["N", 0.8333, 0.1667, 0.0695], ["Ga", 0.0, 0.5, 0.1116], ["Ga", 0.1667, 0.8333, 0.1116], ["Ga", 0.0, 0.0, 0.1116], ["Ga", 0.1667, 0.3333, 0.1116], ["Ga", 0.3333, 0.6667, 0.1116], ["Ga", 0.3333, 0.1667, 0.1116], ["Ga", 0.5, 0.5, 0.1116], ["Ga", 0.6667, 0.8333, 0.1116], ["Ga", 0.5, 0.0, 0.1116], ["Ga", 0.6667, 0.3333, 0.1116], ["Ga", 0.8333, 0.6667, 0.1116], ["Ga", 0.8333, 0.1667, 0.1116], ["N", 0.1667, 0.6667, 0.1253], ["N", 0.3333, 1.0, 0.1253], ["N", 0.1667, 0.1667, 0.1253], ["N", 0.3333, 0.5, 0.1253], ["N", 0.5, 0.8333, 0.1253], ["N", 0.5, 0.3333, 0.1253], ["N", 0.6667, 0.6667, 0.1253], ["N", 0.8333, 1.0, 0.1253], ["N", 0.6667, 0.1667, 0.1253], ["N", 0.8333, 0.5, 0.1253], ["N", 0.0, 0.8333, 0.1253], ["N", 1.0, 0.3333, 0.1253], ["Ga", 0.1667, 0.6667, 0.1674], ["Ga", 0.3333, 1.0, 0.1674], ["Ga", 0.1667, 0.1667, 0.1674], ["Ga", 0.3333, 0.5, 0.1674], ["Ga", 0.5, 0.8333, 0.1674], ["Ga", 0.5, 0.3333, 0.1674], ["Ga", 0.6667, 0.6667, 0.1674], ["Ga", 0.8333, 1.0, 0.1674], ["Ga", 0.6667, 0.1667, 0.1674], ["Ga", 0.8333, 0.5, 0.1674], ["Ga", 0.0, 0.8333, 0.1674], ["Ga", 1.0, 0.3333, 0.1674], ["N", 0.0, 0.5, 0.1811], ["N", 0.1667, 0.8333, 0.1811], ["N", 0.0, 0.0, 0.1811], ["N", 0.1667, 0.3333, 0.1811], ["N", 0.3333, 0.6667, 0.1811], ["N", 0.3333, 0.1667, 0.1811], ["N", 0.5, 0.5, 0.1811], ["N", 0.6667, 0.8333, 0.1811], ["N", 0.5, 0.0, 0.1811], ["N", 0.6667, 0.3333, 0.1811], ["N", 0.8333, 0.6667, 0.1811], ["N", 0.8333, 0.1667, 0.1811], ["Ga", 0.0, 0.5, 0.2232], ["Ga", 0.1667, 0.8333, 0.2232], ["Ga", 0.0, 0.0, 0.2232], ["Ga", 0.1667, 0.3333, 0.2232], ["Ga", 0.3333, 0.6667, 0.2232], ["Ga", 0.3333, 0.1667, 0.2232], ["Ga", 0.5, 0.5, 0.2232], ["Ga", 0.6667, 0.8333, 0.2232], ["Ga", 0.5, 0.0, 0.2232], ["Ga", 0.6667, 0.3333, 0.2232], ["Ga", 0.8333, 0.6667, 0.2232], ["Ga", 0.8333, 0.1667, 0.2232], ["N", 0.1667, 0.6667, 0.2369], ["N", 0.3333, 1.0, 0.2369], ["N", 0.1667, 0.1667, 0.2369], ["N", 0.3333, 0.5, 0.2369], ["N", 0.5, 0.8333, 0.2369], ["N", 0.5, 0.3333, 0.2369], ["N", 0.6667, 0.6667, 0.2369], ["N", 0.8333, 1.0, 0.2369], ["N", 0.6667, 0.1667, 0.2369], ["N", 0.8333, 0.5, 0.2369], ["N", 0.0, 0.8333, 0.2369], ["N", 1.0, 0.3333, 0.2369], ["H", 0.3333, 1.0, 0.2588], ["H", 0.1667, 0.1667, 0.2588], ["H", 0.3333, 0.5, 0.2588], ["H", 0.5, 0.8333, 0.2588], ["H", 0.6667, 0.6667, 0.2588], ["H", 0.6667, 0.1667, 0.2588], ["H", 0.8333, 0.5, 0.2588], ["H", 0.0, 0.8333, 0.2588], ["H", 1.0, 0.3333, 0.2588], ["Zn", 0.1821, 0.0108, 0.6559], ["O", 0.4331, 0.1367, 0.6907], ["O", 0.3432, 0.2657, 0.9086], ["O", 0.4381, 0.9789, 0.742], ["Zn", 0.4841, 0.5957, 0.7219], ["O", 0.3413, 0.0543, 0.7974], ["O", 0.8743, 0.068, 0.6897], ["O", 0.8441, 0.1705, 0.9575], ["O", 0.6878, 0.9968, 0.9124], ["O", 0.7851, 0.3046, 0.8573], ["Zn", 0.5259, 0.8282, 0.9379], ["Ta", 0.9858, 0.816, 0.7202], ["O", 0.7089, 0.2686, 0.7992], ["O", 0.3472, 0.6895, 0.9596], ["Zn", 0.3081, 0.8543, 0.9427], ["O", 0.3027, 0.1109, 0.8509], ["Ta", 0.7544, 0.8913, 0.7071], ["O", 0.8627, 0.1872, 0.6405], ["Ta", 0.0153, 0.1807, 0.6632], ["O", 0.5042, 0.9857, 0.959], ["O", 0.5876, 0.5722, 0.7514], ["O", 0.02, 0.3687, 0.6864], ["O", 0.5602, 0.7305, 0.8012], ["Ta", 0.8647, 0.3439, 0.7751], ["O", 0.0906, 0.2092, 0.754], ["Ta", 0.7396, 0.3832, 0.8861], ["O", 0.9112, 0.974, 0.887], ["O", 0.1081, 0.1064, 0.8041], ["O", 0.8672, 0.0815, 0.8258], ["O", 0.6537, 0.8372, 0.7431], ["Zn", 0.8529, 0.3409, 0.6576], ["O", 0.5936, 0.4287, 0.6962], ["Ta", 0.3634, 0.2914, 0.8696], ["O", 0.8172, 0.6492, 0.6401], ["Zn", 0.7494, 0.1539, 0.8341], ["Zn", 0.9311, 0.6771, 0.7893], ["O", 0.563, 0.3622, 0.8593], ["O", 0.0013, 0.5138, 0.641], ["O", 0.5694, 0.9805, 0.7929], ["Zn", 0.5247, 0.1274, 0.8091], ["O", 0.4484, 0.753, 0.8567], ["O", 0.1661, 0.8519, 0.7391], ["O", 0.3044, 0.7524, 0.8033], ["Ta", 0.8459, 0.9912, 0.9261], ["O", 0.0025, 0.1803, 0.9183], ["O", 0.8138, 0.1418, 0.7615], ["Zn", 0.5342, 0.6607, 0.8763], ["O", 0.0276, 0.7896, 0.9046], ["O", 0.1499, 0.5696, 0.8563], ["O", 0.1553, 0.8294, 0.9627], ["Zn", 0.6788, 0.5445, 0.8414], ["O", 0.9957, 0.3078, 0.7968], ["Ta", 0.5013, 0.8366, 0.665], ["O", 0.6927, 0.8391, 0.9584], ["O", 0.3964, 0.4751, 0.8623], ["Zn", 0.9877, 0.103, 0.8571], ["O", 0.3802, 0.8556, 0.9054], ["Zn", 0.684, 0.4872, 0.7345], ["Zn", 0.6166, 0.994, 0.7532], ["Ta", 0.4821, 0.8318, 0.8199], ["O", 0.1691, 0.2528, 0.8603], ["O", 0.6203, 0.956, 0.6942], ["O", 0.6459, 0.307, 0.9603], ["O", 0.5482, 0.0169, 0.8442], ["Zn", 0.3287, 0.523, 0.9407], ["O", 0.5052, 0.9697, 0.6402], ["Zn", 0.6644, 0.1573, 0.9425], ["O", 0.6657, 0.3119, 0.6448], ["O", 0.8231, 0.7736, 0.6918], ["O", 0.8463, 0.9128, 0.7829], ["O", 0.5902, 0.2034, 0.9042], ["Ta", 0.0092, 0.3565, 0.934], ["O", 0.8404, 0.5764, 0.87], ["Ta", 0.9519, 0.1205, 0.7863], ["O", 0.6379, 0.8128, 0.6409], ["Zn", 0.1206, 0.5927, 0.8183], ["O", 0.793, 0.787, 0.9159], ["O", 0.1707, 0.3434, 0.9596], ["O", 0.1489, 0.9503, 0.6947], ["Zn", 0.2785, 0.88, 0.7747], ["O", 0.1531, 0.2297, 0.6924], ["O", 0.0215, 0.4095, 0.7421], ["Ta", 0.1215, 0.3301, 0.7237], ["O", 0.5141, 0.4606, 0.6434], ["Ta", 0.175, 0.0017, 0.8209], ["O", 0.6518, 0.4834, 0.914], ["O", 0.1056, 0.8296, 0.7997], ["Ta", 0.8993, 0.7835, 0.8784], ["O", 0.9735, 0.53, 0.7916], ["O", 0.0161, 0.4773, 0.9623], ["O", 0.1477, 0.8368, 0.6401], ["Ta", 0.5137, 0.3062, 0.6658], ["O", 0.8149, 0.6609, 0.9619], ["O", 0.021, 0.8884, 0.8475], ["Zn", 0.669, 0.6511, 0.6614], ["O", 0.9711, 0.6501, 0.6984], ["O", 0.5667, 0.7093, 0.6895], ["Ta", 0.6551, 0.6195, 0.9373], ["Ta", 0.6977, 0.7291, 0.7779], ["O", 0.1717, 0.4692, 0.911], ["O", 0.0256, 0.0414, 0.6409], ["Zn", 0.5334, 0.0189, 0.8865], ["Zn", 0.995, 0.8078, 0.9442], ["O", 0.8766, 0.3769, 0.9113], ["Zn", 0.1946, 0.4337, 0.8696], ["O", 0.8648, 0.6975, 0.7507], ["O", 0.9907, 0.9914, 0.956], ["O", 0.3452, 0.1787, 0.6413], ["Zn", 0.1762, 0.1812, 0.9407], ["O", 0.4996, 0.5085, 0.9625], ["O", 0.7851, 0.3966, 0.7425], ["O", 0.2931, 0.4831, 0.7235], ["O", 0.7429, 0.6218, 0.8031], ["O", 0.3392, 0.6645, 0.6441], ["Zn", 0.2718, 0.712, 0.8805], ["Zn", 0.9557, 0.4954, 0.7167], ["Zn", 0.4876, 0.2714, 0.9368], ["O", 0.9297, 0.947, 0.7291], ["O", 0.3202, 0.1625, 0.9598], ["O", 0.3383, 0.8259, 0.6887], ["O", 0.7116, 0.7143, 0.8603], ["Zn", 0.9882, 0.6799, 0.6573], ["Ta", 0.3254, 0.9587, 0.7099], ["O", 0.1543, 0.3412, 0.6397], ["Zn", 0.1678, 0.5105, 0.6584], ["O", 0.5092, 0.65, 0.9174]]}, "structure_after_r2scan": {"lattice_angstrom": [[9.567, 5.524, 0.0], [-9.567, 5.524, 0.0], [0.0, 0.0, 46.553]], "sites_fractional": [["Ga", 0.0016, 0.5025, 0.6013], ["Ga", 0.167, 0.8335, 0.6022], ["Ga", 0.0013, 0.0006, 0.6012], ["Ga", 0.1674, 0.3345, 0.6013], ["Ga", 0.3363, 0.6673, 0.604], ["Ga", 0.3355, 0.1693, 0.6018], ["Ga", 0.5012, 0.4961, 0.6043], ["Ga", 0.6639, 0.832, 0.6024], ["Ga", 0.5001, 0.9971, 0.6027], ["Ga", 0.6687, 0.3331, 0.6029], ["Ga", 0.8319, 0.6667, 0.6019], ["Ga", 0.836, 0.168, 0.6017], ["N", 0.1705, 0.6677, 0.589], ["N", 0.3356, 0.0019, 0.5892], ["N", 0.1689, 0.1681, 0.5882], ["N", 0.3374, 0.5009, 0.5898], ["N", 0.4983, 0.8315, 0.5882], ["N", 0.5039, 0.333, 0.5889], ["N", 0.6634, 0.6644, 0.589], ["N", 0.8329, 0.9992, 0.5892], ["N", 0.6672, 0.1664, 0.5897], ["N", 0.8324, 0.4982, 0.5887], ["N", 0.9994, 0.8341, 0.5882], ["N", 0.0009, 0.3355, 0.5877], ["Ga", 0.1679, 0.667, 0.5471], ["Ga", 0.3338, 0.0002, 0.5471], ["Ga", 0.1671, 0.167, 0.5465], ["Ga", 0.3347, 0.5009, 0.5475], ["Ga", 0.4993, 0.8326, 0.5468], ["Ga", 0.5009, 0.3338, 0.5469], ["Ga", 0.6658, 0.6661, 0.5472], ["Ga", 0.833, 0.9995, 0.5469], ["Ga", 0.6665, 0.1667, 0.5472], ["Ga", 0.833, 0.4996, 0.5468], ["Ga", 0.9998, 0.8333, 0.5467], ["Ga", 0.0002, 0.3339, 0.5464], ["N", 0.0, 0.5, 0.5332], ["N", 0.1667, 0.8333, 0.5332], ["N", 0.0, 0.0, 0.5332], ["N", 0.1667, 0.3333, 0.5332], ["N", 0.3333, 0.6667, 0.5332], ["N", 0.3333, 0.1667, 0.5332], ["N", 0.5, 0.5, 0.5332], ["N", 0.6667, 0.8333, 0.5332], ["N", 0.5, 0.0, 0.5332], ["N", 0.6667, 0.3333, 0.5332], ["N", 0.8333, 0.6667, 0.5332], ["N", 0.8333, 0.1667, 0.5332], ["Ga", 0.0, 0.5, 0.4911], ["Ga", 0.1667, 0.8333, 0.4911], ["Ga", 0.0, 0.0, 0.4911], ["Ga", 0.1667, 0.3333, 0.4911], ["Ga", 0.3333, 0.6667, 0.4911], ["Ga", 0.3333, 0.1667, 0.4911], ["Ga", 0.5, 0.5, 0.4911], ["Ga", 0.6667, 0.8333, 0.4911], ["Ga", 0.5, 0.0, 0.4911], ["Ga", 0.6667, 0.3333, 0.4911], ["Ga", 0.8333, 0.6667, 0.4911], ["Ga", 0.8333, 0.1667, 0.4911], ["N", 0.1667, 0.6667, 0.4774], ["N", 0.3333, 1.0, 0.4774], ["N", 0.1667, 0.1667, 0.4774], ["N", 0.3333, 0.5, 0.4774], ["N", 0.5, 0.8333, 0.4774], ["N", 0.5, 0.3333, 0.4774], ["N", 0.6667, 0.6667, 0.4774], ["N", 0.8333, 1.0, 0.4774], ["N", 0.6667, 0.1667, 0.4774], ["N", 0.8333, 0.5, 0.4774], ["N", 0.0, 0.8333, 0.4774], ["N", 1.0, 0.3333, 0.4774], ["Ga", 0.1667, 0.6667, 0.4353], ["Ga", 0.3333, 1.0, 0.4353], ["Ga", 0.1667, 0.1667, 0.4353], ["Ga", 0.3333, 0.5, 0.4353], ["Ga", 0.5, 0.8333, 0.4353], ["Ga", 0.5, 0.3333, 0.4353], ["Ga", 0.6667, 0.6667, 0.4353], ["Ga", 0.8333, 1.0, 0.4353], ["Ga", 0.6667, 0.1667, 0.4353], ["Ga", 0.8333, 0.5, 0.4353], ["Ga", 0.0, 0.8333, 0.4353], ["Ga", 1.0, 0.3333, 0.4353], ["N", 0.0, 0.5, 0.4216], ["N", 0.1667, 0.8333, 0.4216], ["N", 0.0, 0.0, 0.4216], ["N", 0.1667, 0.3333, 0.4216], ["N", 0.3333, 0.6667, 0.4216], ["N", 0.3333, 0.1667, 0.4216], ["N", 0.5, 0.5, 0.4216], ["N", 0.6667, 0.8333, 0.4216], ["N", 0.5, 0.0, 0.4216], ["N", 0.6667, 0.3333, 0.4216], ["N", 0.8333, 0.6667, 0.4216], ["N", 0.8333, 0.1667, 0.4216], ["Ga", 0.0, 0.5, 0.3795], ["Ga", 0.1667, 0.8333, 0.3795], ["Ga", 0.0, 0.0, 0.3795], ["Ga", 0.1667, 0.3333, 0.3795], ["Ga", 0.3333, 0.6667, 0.3795], ["Ga", 0.3333, 0.1667, 0.3795], ["Ga", 0.5, 0.5, 0.3795], ["Ga", 0.6667, 0.8333, 0.3795], ["Ga", 0.5, 0.0, 0.3795], ["Ga", 0.6667, 0.3333, 0.3795], ["Ga", 0.8333, 0.6667, 0.3795], ["Ga", 0.8333, 0.1667, 0.3795], ["N", 0.1667, 0.6667, 0.3658], ["N", 0.3333, 1.0, 0.3658], ["N", 0.1667, 0.1667, 0.3658], ["N", 0.3333, 0.5, 0.3658], ["N", 0.5, 0.8333, 0.3658], ["N", 0.5, 0.3333, 0.3658], ["N", 0.6667, 0.6667, 0.3658], ["N", 0.8333, 1.0, 0.3658], ["N", 0.6667, 0.1667, 0.3658], ["N", 0.8333, 0.5, 0.3658], ["N", 0.0, 0.8333, 0.3658], ["N", 1.0, 0.3333, 0.3658], ["H", 0.3333, 1.0, 0.3439], ["H", 0.1667, 0.1667, 0.3439], ["H", 0.3333, 0.5, 0.3439], ["H", 0.5, 0.8333, 0.3439], ["H", 0.6667, 0.6667, 0.3439], ["H", 0.6667, 0.1667, 0.3439], ["H", 0.8333, 0.5, 0.3439], ["H", 0.0, 0.8333, 0.3439], ["H", 1.0, 0.3333, 0.3439], ["Ga", 0.0012, 0.5001, 0.0012], ["Ga", 0.165, 0.8335, 0.002], ["Ga", 0.9975, 0.9999, 0.9984], ["Ga", 0.1663, 0.3358, 0.0001], ["Ga", 0.3341, 0.6712, 0.9997], ["Ga", 0.3319, 0.1656, 0.999], ["Ga", 0.4972, 0.4996, 0.0029], ["Ga", 0.6696, 0.8361, 0.9995], ["Ga", 0.5005, 0.9998, 0.9998], ["Ga", 0.6629, 0.3308, 0.9992], ["Ga", 0.8296, 0.6642, 0.002], ["Ga", 0.8348, 0.1687, 0.9992], ["N", 0.1666, 0.6669, 0.0145], ["N", 0.3346, 0.0012, 0.0139], ["N", 0.1639, 0.1659, 0.0128], ["N", 0.3308, 0.5023, 0.0141], ["N", 0.5029, 0.8346, 0.0138], ["N", 0.4977, 0.3322, 0.0142], ["N", 0.6652, 0.6685, 0.0147], ["N", 0.8348, 0.0025, 0.0132], ["N", 0.6679, 0.1662, 0.0135], ["N", 0.8319, 0.4979, 0.0135], ["N", 0.9965, 0.8345, 0.0138], ["N", 0.9994, 0.3319, 0.0144], ["Ga", 0.167, 0.6665, 0.056], ["Ga", 0.3343, 0.0009, 0.0556], ["Ga", 0.1662, 0.1664, 0.055], ["Ga", 0.3323, 0.5005, 0.0558], ["Ga", 0.5006, 0.8336, 0.0555], ["Ga", 0.4997, 0.3324, 0.0557], ["Ga", 0.6665, 0.6676, 0.0562], ["Ga", 0.8338, 0.0006, 0.0552], ["Ga", 0.6671, 0.1664, 0.0553], ["Ga", 0.8329, 0.4991, 0.0556], ["Ga", 0.9996, 0.8342, 0.0558], ["Ga", 0.9997, 0.3325, 0.0558], ["N", 0.0, 0.5, 0.0695], ["N", 0.1667, 0.8333, 0.0695], ["N", 0.0, 0.0, 0.0695], ["N", 0.1667, 0.3333, 0.0695], ["N", 0.3333, 0.6667, 0.0695], ["N", 0.3333, 0.1667, 0.0695], ["N", 0.5, 0.5, 0.0695], ["N", 0.6667, 0.8333, 0.0695], ["N", 0.5, 0.0, 0.0695], ["N", 0.6667, 0.3333, 0.0695], ["N", 0.8333, 0.6667, 0.0695], ["N", 0.8333, 0.1667, 0.0695], ["Ga", 0.0, 0.5, 0.1116], ["Ga", 0.1667, 0.8333, 0.1116], ["Ga", 0.0, 0.0, 0.1116], ["Ga", 0.1667, 0.3333, 0.1116], ["Ga", 0.3333, 0.6667, 0.1116], ["Ga", 0.3333, 0.1667, 0.1116], ["Ga", 0.5, 0.5, 0.1116], ["Ga", 0.6667, 0.8333, 0.1116], ["Ga", 0.5, 0.0, 0.1116], ["Ga", 0.6667, 0.3333, 0.1116], ["Ga", 0.8333, 0.6667, 0.1116], ["Ga", 0.8333, 0.1667, 0.1116], ["N", 0.1667, 0.6667, 0.1253], ["N", 0.3333, 1.0, 0.1253], ["N", 0.1667, 0.1667, 0.1253], ["N", 0.3333, 0.5, 0.1253], ["N", 0.5, 0.8333, 0.1253], ["N", 0.5, 0.3333, 0.1253], ["N", 0.6667, 0.6667, 0.1253], ["N", 0.8333, 1.0, 0.1253], ["N", 0.6667, 0.1667, 0.1253], ["N", 0.8333, 0.5, 0.1253], ["N", 0.0, 0.8333, 0.1253], ["N", 1.0, 0.3333, 0.1253], ["Ga", 0.1667, 0.6667, 0.1674], ["Ga", 0.3333, 1.0, 0.1674], ["Ga", 0.1667, 0.1667, 0.1674], ["Ga", 0.3333, 0.5, 0.1674], ["Ga", 0.5, 0.8333, 0.1674], ["Ga", 0.5, 0.3333, 0.1674], ["Ga", 0.6667, 0.6667, 0.1674], ["Ga", 0.8333, 1.0, 0.1674], ["Ga", 0.6667, 0.1667, 0.1674], ["Ga", 0.8333, 0.5, 0.1674], ["Ga", 0.0, 0.8333, 0.1674], ["Ga", 1.0, 0.3333, 0.1674], ["N", 0.0, 0.5, 0.1811], ["N", 0.1667, 0.8333, 0.1811], ["N", 0.0, 0.0, 0.1811], ["N", 0.1667, 0.3333, 0.1811], ["N", 0.3333, 0.6667, 0.1811], ["N", 0.3333, 0.1667, 0.1811], ["N", 0.5, 0.5, 0.1811], ["N", 0.6667, 0.8333, 0.1811], ["N", 0.5, 0.0, 0.1811], ["N", 0.6667, 0.3333, 0.1811], ["N", 0.8333, 0.6667, 0.1811], ["N", 0.8333, 0.1667, 0.1811], ["Ga", 0.0, 0.5, 0.2232], ["Ga", 0.1667, 0.8333, 0.2232], ["Ga", 0.0, 0.0, 0.2232], ["Ga", 0.1667, 0.3333, 0.2232], ["Ga", 0.3333, 0.6667, 0.2232], ["Ga", 0.3333, 0.1667, 0.2232], ["Ga", 0.5, 0.5, 0.2232], ["Ga", 0.6667, 0.8333, 0.2232], ["Ga", 0.5, 0.0, 0.2232], ["Ga", 0.6667, 0.3333, 0.2232], ["Ga", 0.8333, 0.6667, 0.2232], ["Ga", 0.8333, 0.1667, 0.2232], ["N", 0.1667, 0.6667, 0.2369], ["N", 0.3333, 1.0, 0.2369], ["N", 0.1667, 0.1667, 0.2369], ["N", 0.3333, 0.5, 0.2369], ["N", 0.5, 0.8333, 0.2369], ["N", 0.5, 0.3333, 0.2369], ["N", 0.6667, 0.6667, 0.2369], ["N", 0.8333, 1.0, 0.2369], ["N", 0.6667, 0.1667, 0.2369], ["N", 0.8333, 0.5, 0.2369], ["N", 0.0, 0.8333, 0.2369], ["N", 1.0, 0.3333, 0.2369], ["H", 0.3333, 1.0, 0.2588], ["H", 0.1667, 0.1667, 0.2588], ["H", 0.3333, 0.5, 0.2588], ["H", 0.5, 0.8333, 0.2588], ["H", 0.6667, 0.6667, 0.2588], ["H", 0.6667, 0.1667, 0.2588], ["H", 0.8333, 0.5, 0.2588], ["H", 0.0, 0.8333, 0.2588], ["H", 1.0, 0.3333, 0.2588], ["Zn", 0.1833, 0.011, 0.6568], ["O", 0.4351, 0.1382, 0.6909], ["O", 0.3368, 0.2734, 0.9092], ["O", 0.4421, 0.9861, 0.7428], ["Zn", 0.4923, 0.5493, 0.716], ["O", 0.341, 0.0502, 0.7991], ["O", 0.8684, 0.0545, 0.6889], ["O", 0.843, 0.1726, 0.9584], ["O", 0.6828, 0.0038, 0.9143], ["O", 0.7801, 0.3105, 0.8573], ["Zn", 0.5215, 0.8314, 0.939], ["Ta", 0.9872, 0.813, 0.7208], ["O", 0.7156, 0.271, 0.7984], ["O", 0.3446, 0.6919, 0.9603], ["Zn", 0.3071, 0.8657, 0.9432], ["O", 0.2956, 0.1142, 0.8525], ["Ta", 0.7487, 0.8815, 0.7084], ["O", 0.8595, 0.1876, 0.6411], ["Ta", 0.0088, 0.1743, 0.6636], ["O", 0.5002, 0.988, 0.96], ["O", 0.5982, 0.5753, 0.751], ["O", 0.0152, 0.3654, 0.6874], ["O", 0.5608, 0.7286, 0.8033], ["Ta", 0.8776, 0.3509, 0.7756], ["O", 0.0972, 0.2097, 0.7547], ["Ta", 0.7336, 0.3859, 0.8864], ["O", 0.901, 0.9786, 0.8879], ["O", 0.1096, 0.1021, 0.8035], ["O", 0.8664, 0.0823, 0.8252], ["O", 0.6568, 0.8391, 0.7448], ["Zn", 0.8517, 0.3417, 0.6586], ["O", 0.5648, 0.4252, 0.6986], ["Ta", 0.3565, 0.299, 0.8702], ["O", 0.8241, 0.6579, 0.6405], ["Zn", 0.7555, 0.1635, 0.8337], ["Zn", 0.9308, 0.6807, 0.7915], ["O", 0.5565, 0.3692, 0.8607], ["O", 0.0008, 0.5134, 0.6414], ["O", 0.5783, 0.9831, 0.7929], ["Zn", 0.5304, 0.1287, 0.8068], ["O", 0.4444, 0.7616, 0.8578], ["O", 0.1713, 0.8593, 0.7407], ["O", 0.3139, 0.7595, 0.803], ["Ta", 0.841, 0.9949, 0.9272], ["O", 0.9998, 0.1838, 0.9191], ["O", 0.8209, 0.142, 0.7608], ["Zn", 0.5277, 0.6667, 0.8771], ["O", 0.0259, 0.8016, 0.9047], ["O", 0.1429, 0.5816, 0.8573], ["O", 0.1501, 0.8277, 0.9633], ["Zn", 0.6748, 0.5494, 0.8422], ["O", 0.9989, 0.3059, 0.797], ["Ta", 0.499, 0.8345, 0.6664], ["O", 0.6897, 0.844, 0.9594], ["O", 0.388, 0.4821, 0.8637], ["Zn", 0.9875, 0.0996, 0.8567], ["O", 0.3766, 0.8642, 0.9061], ["Zn", 0.6986, 0.4899, 0.7387], ["Zn", 0.6215, 0.0, 0.7527], ["Ta", 0.4877, 0.8383, 0.8207], ["O", 0.1633, 0.2595, 0.8602], ["O", 0.6163, 0.9511, 0.6959], ["O", 0.6407, 0.3043, 0.9608], ["O", 0.5536, 0.0231, 0.8442], ["Zn", 0.3234, 0.5271, 0.9402], ["O", 0.5058, 0.969, 0.6414], ["Zn", 0.6619, 0.1577, 0.9425], ["O", 0.6661, 0.3182, 0.6463], ["O", 0.8166, 0.7598, 0.6942], ["O", 0.8481, 0.9082, 0.7843], ["O", 0.5841, 0.2067, 0.9044], ["Ta", 0.0054, 0.3591, 0.9339], ["O", 0.8348, 0.5826, 0.8719], ["Ta", 0.9515, 0.1165, 0.7862], ["O", 0.6374, 0.8124, 0.6414], ["Zn", 0.1255, 0.6299, 0.82], ["O", 0.7886, 0.7904, 0.9168], ["O", 0.1701, 0.3475, 0.9599], ["O", 0.1514, 0.9506, 0.6956], ["Zn", 0.28, 0.8798, 0.7756], ["O", 0.1446, 0.2236, 0.6928], ["O", 0.0354, 0.4182, 0.7435], ["Ta", 0.1264, 0.33, 0.7247], ["O", 0.5162, 0.4653, 0.6437], ["Ta", 0.1762, 0.0023, 0.8225], ["O", 0.6463, 0.4817, 0.9155], ["O", 0.1086, 0.8133, 0.807], ["Ta", 0.8927, 0.7901, 0.8791], ["O", 0.9734, 0.5311, 0.793], ["O", 0.0112, 0.4771, 0.9626], ["O", 0.1526, 0.839, 0.6407], ["Ta", 0.5091, 0.3079, 0.6665], ["O", 0.8117, 0.6641, 0.9623], ["O", 0.0136, 0.9042, 0.8485], ["Zn", 0.6732, 0.6595, 0.6604], ["O", 0.9798, 0.6506, 0.6989], ["O", 0.5663, 0.7075, 0.69], ["Ta", 0.6508, 0.6208, 0.9378], ["Ta", 0.6931, 0.7291, 0.7787], ["O", 0.1663, 0.4749, 0.911], ["O", 0.0252, 0.0386, 0.6412], ["Zn", 0.5315, 0.0227, 0.8863], ["Zn", 0.9925, 0.8117, 0.9445], ["O", 0.868, 0.3746, 0.9119], ["Zn", 0.1852, 0.4409, 0.8684], ["O", 0.8795, 0.6954, 0.752], ["O", 0.9861, 0.9938, 0.9569], ["O", 0.3444, 0.1827, 0.6421], ["Zn", 0.1743, 0.1852, 0.9407], ["O", 0.4995, 0.5125, 0.9634], ["O", 0.7909, 0.3907, 0.741], ["O", 0.3027, 0.474, 0.7239], ["O", 0.7408, 0.6223, 0.8039], ["O", 0.3375, 0.6626, 0.6448], ["Zn", 0.2661, 0.7197, 0.8817], ["Zn", 0.9592, 0.4885, 0.7156], ["Zn", 0.4841, 0.2703, 0.9363], ["O", 0.9276, 0.9418, 0.7298], ["O", 0.3178, 0.1633, 0.9599], ["O", 0.3391, 0.8245, 0.69], ["O", 0.705, 0.7187, 0.8612], ["Zn", 0.9923, 0.6819, 0.658], ["Ta", 0.3281, 0.9607, 0.7108], ["O", 0.1521, 0.3378, 0.6404], ["Zn", 0.1649, 0.5063, 0.6586], ["O", 0.5062, 0.6544, 0.9184]]}, "definitions": "The barrier for holes is the channel's valence edge less the insulator's, and that for electrons is the insulator's conduction edge less the channel's. By our own rule, the glass's valence edge passes over one filled level for every 20 anions, which in oxides usually puts it 0.2 to 0.7 eV under the highest, and with nitrogen can put it further. Its conduction edge passes over up to as many empty levels that are spread over fewer than ten atoms.", "run_times": ["r²SCAN and HSE06 on the channel's crystal (4 atoms): 11 s on 16 vCPUs (Intel Xeon).", "melt, quench and vibrations of the glass with PET-MAD, 6 runs (117 atoms): 2,397 to 2,559 s each on 4 vCPUs (AMD EPYC).", "r²SCAN relaxation of the glass in the DFT code, 6 runs (117 atoms): 251 to 1,018 s each on 16 vCPUs (AMD EPYC, Intel Xeon).", "levels of the glass in the DFT code, once with HSE06 and twice with dielectric-dependent PBE0, 6 runs (117 atoms): 317 to 947 s each on 16 vCPUs (AMD EPYC, Intel Xeon).", "melt and quench of the insulator on the channel with PET-MAD, 10 runs (294 atoms): 1,583 to 2,956 s each on 16 vCPUs (AMD EPYC).", "r²SCAN relaxation of the stack in the DFT code, 10 runs (384 atoms): 412 to 1,268 s each on 16 vCPUs (AMD EPYC, Intel Xeon)."]}